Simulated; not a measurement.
{"series": "The hops that limit the travel of guests with a vacancy of Zn in wurtzite ZnO, at the charge -2", "what_changes": "the guest", "about": "These values are gathered from the members' own records, and the series may have further members that aren't given here. A pair of members is compared in the methods that have both. The methods disagree on it if two put it in opposite orders, each by more than any stated margin, and it's otherwise too close to tell if one is within that margin. Signs are counted likewise. A percentage is null where the mean size is within the margin. Agreement between methods doesn't show that they're right.", "quantities": [{"quantity": "the migration volume, in Å³", "methods_and_checks": ["Plane-wave PAW DFT, from supercells' stresses, with each method on its own lattice. This kind missed its check against measurements. The main methods missed five measured migration volumes, all small, by 93% of their mean size on average. Only one was in a host with a gap, germanium, where r²SCAN has the right sign but over twice the size. No saddle's anisotropy was checked. A migration volume can depend on the supercell's size, mostly in oxides and Ge. In r²SCAN a larger supercell changed 13 of 77 migration volumes by over 10% and 0.5 Å³, with a median of 19% among those. Ten of them were among the 32 in oxides, and two among the five in Ge."], "members": [{"member": "Be on a site of Zn paired with a vacancy of Zn", "note": "The atom that moves most is Be."}, {"member": "Ca on a site of Zn paired with a vacancy of Zn", "note": "The atom that moves most is Zn."}, {"member": "Cd on a site of Zn paired with a vacancy of Zn", "note": "The atom that moves most is Zn.", "r²SCAN": 0.0}, {"member": "Cu on a site of Zn paired with a vacancy of Zn", "note": "The atom that moves most is Zn."}, {"member": "Mg on a site of Zn paired with a vacancy of Zn", "note": "The atom that moves most is Zn.", "HSE06": 0.0}, {"member": "Ni on a site of Zn paired with a vacancy of Zn", "note": "The atom that moves most is Zn."}]}]}